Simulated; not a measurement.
{"formula": "Mn7Pd9", "space_group": "I4/mmm", "property": "surface energy and work function", "of": {"face": "(1 1 0)", "terminations": ["4 Pd, with Mn at 1.31 Å beneath it as cut", "Mn3Pd, with 4 Pd at 1.43 Å beneath it as cut"]}, "method": {"name": "r²SCAN on a slab", "program": "dft", "known_error": "In our r²SCAN tests on four faces of Fe and Ni, work functions were 0.25 to 1.0 eV too low, and Fe's mean surface energy matched measurement; other magnets' are untested."}, "notes": ["The slab was started in the crystal's magnetic order, and no other was tried at the face.", "The surface stress is rough: in our test on one face of a metal, it went from 0.8 to 1.9 N/m with the mesh and the thickness.", "The moments are sizes, for each element's outermost atoms, however deep those lie. Each is within a sphere whose radius is about 0.4 of its atom's shortest bond, so a change in that bond at the face changes the value by that alone.", "The slab's two sides differ, so its energy and stress are their means, and any pair of numbers is in the order of the terminations.", "The slab is bare and stoichiometric. A learned potential (PET-OMat) chose its cut and starting positions, from which r²SCAN relaxed it, with its middle held. A reconstruction may have been missed, and no other thickness was tried.", "The remaining notes are on the crystal's structure and ground state.", "r²SCAN can give a metal moments that are too large, or that the real one lacks, and can choose the wrong order.", "r²SCAN's large moments on Mn made several metals' volumes over 5% too large in our tests."], "structure": {"cell": {"a": 8.037, "c": 7.321}, "sites": [["Mn", "2a", 0, 0, 0], ["Mn", "4c", 0, 0.5, 0], ["Mn", "8h", 0.2589, 0.2589, 0], ["Pd", "2b", 0, 0, 0.5], ["Pd", "16n", 0, 0.2518, 0.2399]], "relaxed_in": "r²SCAN", "starting_structure": "a calculated one from the Materials Cloud three-dimensional crystals database, as copied in the data set Massive Atomic Diversity", "slab": {"atoms": 32, "thickness_A": 11.4, "surface_cell": {"a": 6.76, "b": 6.76, "gamma": 114.4}}}, "values": {"mean_surface_energy_J_per_m2": 1.8, "work_function_eV": [4.17, 3.78], "mean_tensile_surface_stress_averaged_over_directions_N_per_m": 1.2, "outer_atoms_move_out_from_slab_middle_A": [{"Pd": -0.08}, {"Pd": -0.08, "Mn": -0.08}], "moment_within_spheres_of_topmost_atoms_μB": [{"Mn": 4.14}, {"Mn": 4.3}], "their_moment_within_spheres_in_the_crystal_μB": [{"Mn": 4.15}, {"Mn": 4.16}]}, "ground_state": {"method": "r²SCAN", "program": "dft", "energy_above_hull_meV_per_atom": 0, "magnetic_order": "ferrimagnetic"}, "notes_on_the_results": {"notes": ["The cut breaks 31.2 Mn–Pd (2.68 to 2.74 Å), 19.2 Pd–Pd (2.78 to 2.86 Å) and 7.2 Mn–Mn (2.84 to 2.94 Å) bonds per nm², for the two new faces together."]}, "run_times": {"this_property": ["The learned potential PET-OMat, first guess at the structure, which DFT may not use (16 atoms): 12 s on 4 vCPUs (Intel Xeon).", "The learned potential PET-OMat, screening and relaxations of candidate slabs, 3 runs (at most 96 atoms): from 55 s (1 face) to 2.5 min (12 faces) on 16 vCPUs (AMD EPYC), summing to 4.8 min.", "r²SCAN relaxation in a fixed cell, 5 runs (spin-polarised, cell with vacuum, 4 steps): from 63 s (32 atoms, 36 k-points) to 5.0 min (80 atoms, 16 k-points) on 16 vCPUs, summing to 13 min.", "r²SCAN single point, 8 runs (spin-polarised): from 67 s (32 atoms, 64 k-points, cell with vacuum) to 6.2 min (16 atoms, 725 k-points) on 16 vCPUs, summing to 20 min.", "r²SCAN single point (16 atoms, 768 k-points, spin-polarised): 2.2 min on 4 vCPUs (AMD EPYC 9R45).", "Together these used 10 vCPU-hours.", "These runs were for 5 cuts of its faces together."]}}